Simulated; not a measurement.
{"formula": "YScAs2", "space_group": "R-3m", "property": "electric field gradients and quadrupole couplings", "method": {"name": "r²SCAN", "program": "dft", "known_error": "In our tests on 74 crystals, 83 quadrupole couplings of various elements lay typically 10% from the measured ones, and within 25% four times in five, though small ones can be far off."}, "notes": ["The gradients are for atoms at rest. Vzz is the tensor's principal value of largest size. A coupling is the size of eQVzz/h, for the isotope's tabulated quadrupole moment Q (Stone, IAEA, INDC(NDS)-0833, 2021)."], "caution": "Some of these results are doubtful; see the notes after them.", "values": {"sites": {"Y": {"Vzz_1e21_V_per_m2": 0.21, "asymmetry": 0.0}, "Sc": {"Vzz_1e21_V_per_m2": -0.03}, "As": {"Vzz_1e21_V_per_m2": 0.13, "asymmetry": 0.0, "Vzz_axis": "along c", "isotope": "75As", "quadrupole_coupling_size_MHz": 1.01, "highest_NQR_line_MHz": 0.503}}}, "structure": {"cell": {"a": 3.999, "c": 19.553}, "sites": [["Y", "3a", 0, 0, 0], ["Sc", "3b", 0, 0, 0.5], ["As", "6c", 0, 0, 0.245]], "relaxed_in": "r²SCAN", "starting_structure": "a calculated one from the Alexandria database"}, "ground_state": {"method": "r²SCAN", "program": "dft", "energy_above_hull_meV_per_atom": 17, "magnetic_order": "none"}, "notes_on_the_results": {"notes": ["By Löwdin's projections, As's p orbital along the axis of Vzz holds 1.37 electrons, and the two across it 1.37 each on average. These counts move charge from anions to cations, so they compare only between sites with like neighbours, and to about 0.03 electron. In our tests an imbalance of under 0.2 electron followed the gradient poorly.", "At Y and Sc, a coarser mesh of k-points may change the gradient by up to a quarter, or by 0.04 × 10²¹ V/m² where it is small.", "At Sc the asymmetry comes out as 0.00, and 45Sc's coupling and highest NQR line as 0.159 and 0.034 MHz. Only Vzz is given as a value, and it shows only that the gradient is near zero, since in a metal so small a one may be mostly the k-mesh's noise."]}, "run_times": {"this_property": ["r²SCAN single point with electric field gradients, 2 runs (4 atoms): 8 s (5,324 k-points) and 10 s (10,976 k-points) on 16 vCPUs (AMD EPYC).", "r²SCAN single point (4 atoms, 2,704 k-points): 25 s on 4 vCPUs (AMD EPYC).", "Together these used 6.5 vCPU-minutes."]}}